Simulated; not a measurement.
{"material": "amorphous Zr₅₁Hf₂₉Lu₁₂Ti₈ oxide", "nominal_atomic_percent": {"Hf": 9.86, "Lu": 4.08, "O": 65.99, "Ti": 2.72, "Zr": 17.35}, "how_its_cells_were_made": "The learned potential PET-MAD-S 1.6 cooled 6 melts of about 101 atoms (starting temperature 4000 to 4500 K) at 88 to 260 K/ps, with its pressure corrected to DFT's, to 45% of their starting temperature, and then to 300 K in a few ps. VASP, in r²SCAN+rVV10 without spin, then relaxed each glass's atoms and volume at 0 K. Springs kept the hot anions from pairing. So fast a quench leaves more disorder than a real glass has, and the composition may really crystallise or unmix.", "cell": "Number 3 of 6. One cell's values scatter about the glass's.", "atoms_in_the_cell": {"Hf": 10, "Lu": 4, "O": 66, "Ti": 2, "Zr": 18}, "structure": {"method": "A learned potential's quench, last relaxed in r²SCAN+rVV10 by our DFT code.", "cubic_cell_side_angstrom": 10.706, "positions_angstrom": {"Hf": [[3.28, 4.25, 10.55], [4.45, 4.93, 5.54], [3.39, 9.96, 8.89], [0.76, 4.06, 5.89], [6.31, 0.45, 6.32], [9.04, 1.48, 4.04], [0.72, 1.65, 10.35], [5.74, 1.7, 3.42], [0.76, 9.88, 2.62], [10.3, 6.86, 4.49]], "Lu": [[3.27, 0.13, 5.1], [5.89, 5.16, 8.46], [9.96, 6.29, 7.99], [8.27, 10.42, 1.28]], "O": [[9.14, 0.06, 5.54], [7.14, 1.98, 5.0], [6.02, 2.94, 1.66], [10.6, 2.5, 3.29], [1.35, 0.78, 1.42], [3.36, 5.92, 3.86], [1.52, 2.47, 6.9], [2.68, 7.47, 1.23], [8.78, 8.0, 8.22], [3.17, 2.77, 1.27], [1.75, 5.45, 9.92], [6.61, 6.82, 10.55], [3.5, 8.73, 5.14], [1.07, 0.16, 4.74], [4.26, 5.19, 1.43], [6.72, 9.07, 5.73], [8.51, 8.68, 10.52], [2.21, 2.74, 9.52], [10.5, 7.81, 6.24], [1.01, 8.05, 3.59], [1.54, 10.42, 9.7], [4.95, 9.89, 7.45], [3.52, 1.8, 3.56], [8.32, 4.6, 1.25], [7.63, 2.51, 10.17], [7.39, 2.02, 7.45], [10.01, 2.42, 8.92], [9.74, 0.36, 10.49], [2.43, 0.21, 7.22], [6.37, 4.66, 6.32], [0.83, 7.55, 9.18], [5.5, 6.8, 5.01], [4.28, 1.05, 9.31], [9.7, 10.61, 2.89], [1.5, 4.89, 1.77], [8.2, 4.69, 8.33], [4.93, 8.09, 2.47], [1.23, 5.43, 7.32], [9.71, 6.0, 10.31], [10.09, 10.4, 7.92], [4.61, 1.53, 6.28], [7.55, 1.18, 2.63], [0.48, 5.06, 4.14], [0.21, 8.7, 0.96], [2.83, 10.0, 2.88], [8.5, 7.68, 4.62], [9.59, 5.17, 6.11], [7.7, 8.66, 2.22], [8.38, 3.91, 3.87], [7.51, 10.15, 7.82], [5.18, 3.8, 3.89], [10.52, 3.2, 0.63], [4.92, 0.64, 1.55], [2.67, 3.88, 5.02], [6.91, 6.39, 2.59], [6.93, 0.11, 10.2], [4.81, 8.84, 10.1], [4.16, 4.0, 7.41], [5.46, 10.67, 4.37], [9.96, 6.44, 2.28], [3.68, 6.29, 6.82], [6.14, 7.29, 7.96], [5.05, 3.57, 9.81], [4.06, 6.04, 9.53], [9.92, 2.51, 5.86], [3.05, 8.19, 8.05]], "Ti": [[2.48, 6.46, 8.37], [3.18, 0.96, 1.99]], "Zr": [[4.67, 7.16, 0.63], [3.37, 2.25, 7.78], [0.41, 0.77, 6.49], [5.71, 1.82, 10.68], [10.2, 4.19, 2.45], [6.81, 8.71, 9.26], [3.13, 7.83, 3.4], [4.79, 8.01, 6.6], [6.82, 4.46, 2.7], [8.41, 1.01, 8.88], [9.03, 3.94, 10.08], [8.07, 3.69, 6.27], [6.57, 8.13, 3.84], [8.29, 6.98, 1.1], [3.04, 4.11, 2.97], [10.47, 9.2, 9.62], [0.89, 6.65, 0.67], [8.75, 8.95, 6.39]]}}, "density": {"method": "The volume that VASP's r²SCAN+rVV10 gave after the learned potential's quench.", "known_error": "It was 4% from the measured density (root mean square) in 45 oxide glasses and dense films.", "g_per_cm3": 7.14}, "thermal_conductivity": {"method": "Calculated by the harmonic theory of Allen and Feldman, in r²SCAN+rVV10 without spin, by our plane-wave PAW DFT code. That relaxed the cell's atoms again at its volume, to 0.003 eV/Å, and found its force constants by perturbation theory, at 500 eV and Γ. They were interpolated to 4×4×4 wavevectors, with the long-ranged forces of the Born charges. A mode's diffusivity sums its couplings to the others by the heat flux, and we gave that sum's delta function a Gaussian's standard deviation of 1.1 meV, which is four spacings of the lower half of the modes. The modes have Bose–Einstein statistics, and the structure is frozen at every temperature. Anharmonicity, the long free paths of sound waves, any electrons' heat and a film's interfaces are left out.", "known_error": "It usually reads low, and it failed its check on films. For about 55 bulk oxide glasses at room temperature, it gave a median 0.8 of the measured value, and 0.65 to 1.1 for eight in ten. About a quarter of those were measured as diffusivities, which we multiplied by our own heat capacities. For 19 oxide and nitride films the median was 0.8 too, but that range was 0.5 to 1.6, and it predicted the changes between one laboratory's films no better than assuming none. In–Zn and In–Ga–Zn oxides read 0.45 to 0.75, and no oxide of Hf or Zr could be checked. Other temperatures are nearly unchecked, and the cold values can be much lower still, as Si₃N₄'s was at 100 K.", "at_300_k_w_per_m_k": 0.942, "along_x_y_and_z_at_300_k_w_per_m_k": [0.942, 0.963, 0.921], "by_temperature_w_per_m_k": {"100 K": 0.446, "150 K": 0.636, "200 K": 0.775, "250 K": 0.873, "300 K": 0.942, "400 K": 1.03, "500 K": 1.07, "600 K": 1.1}}, "dielectric_response": {"method": "Perturbation theory in r²SCAN+rVV10 by our DFT code, on a shifted 2×2×2 mesh, with the ions' part from the harmonic modes at Γ. One soft mode can dominate that part in a cell.", "known_error": "These weren't themselves checked against measurements. In 356 oxide cells both constants were a median 2% above those of a method in VASP, whose static constant erred by about 25% against measured oxides. That one was 1.6 to 1.8 times too high for five of nine films with much La or Zr, and only 0.4 to 0.6 of the four highest measured constants, those of Nb₂O₅, SrTa₂O₆, LaLuO₃ and a bismuth borate.", "electronic_dielectric_constant": 4.66, "static_dielectric_constant": 26.9, "mean_born_charges_e": {"Hf": 5.15, "Lu": 3.76, "O": -2.58, "Ti": 4.91, "Zr": 5.2}}, "notes_on_the_results": {"remarks": ["1 of the 6 melts showed Bragg peaks at first, and ended amorphous only when cooled again, faster."]}, "run_times": ["r²SCAN+rVV10 relaxation, perturbation theory with a field and Allen–Feldman sums in our DFT code (100 atoms): 660 s on 16 vCPUs (AMD EPYC)."]}